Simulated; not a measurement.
{"formula": "PuAlB4", "space_group": "Pbam", "property": "electric field gradients and quadrupole couplings", "method": {"name": "r²SCAN", "program": "dft", "known_error": "In our tests on 74 crystals, none a known magnet or with a U, 83 quadrupole couplings lay typically 10% from the measured ones, but small ones can be far off, and in four salts with nearly degenerate d orbitals Fe's Mössbauer splittings were mostly 1.6 to 3 times too large."}, "notes": ["The gradients are for atoms at rest. Vzz is the tensor's principal value of largest size. A coupling is the size of eQVzz/h, for the isotope's tabulated quadrupole moment Q (Stone, IAEA, INDC(NDS)-0833, 2021). A site's number counts its element's sites in the structure's order.", "Spin–orbit coupling is left out, which can move the gradients at and beside Pu. In our tests it moved some heavy elements' by next to nothing, and Bi's in Bi₂Se₃ by over half.", "The gradients are those of the magnetic state, whose order, uneven filling of the orbitals or slight distortion can give a site a gradient or an asymmetry that the structure's symmetry forbids. Where it makes a site's atoms differ, the largest is given. An NQR line leaves out the hyperfine field of that order, which would split it.", "The remaining notes are on the crystal's structure and ground state.", "A partly filled 5f shell has several states in r²SCAN, and a calculation can end in one that is up to 0.1 eV per atom above the lowest, with another gap and another ranking of the magnetic orders. In our tests, r²SCAN's volumes for metals with moments on plutonium ran from 6% too small to 10% too large.", "The ground state's moments on plutonium are the spins alone, without the orbital moments that spin–orbit coupling brings. The real moments on plutonium, and their order, may be quite different, and in many such metals they vanish.", "DFT can miss strong correlation in the 5f bands of plutonium, so the real states at the Fermi level may be quite different.", "r²SCAN can give a metal moments that are too large, or that the real one lacks, and can choose the wrong order."], "caution": "Some of these results are doubtful; see the notes after them.", "values": {"sites": {"Pu": {"Vzz_1e21_V_per_m2": null}, "Al": {"Vzz_1e21_V_per_m2": 1.2, "asymmetry": 0.37, "Vzz_axis": "along c", "isotope": "27Al", "quadrupole_coupling_size_MHz": 4.27, "highest_NQR_line_MHz": 1.25}, "B1": {"Vzz_1e21_V_per_m2": 0.7, "asymmetry": 0.86, "isotope": "11B", "quadrupole_coupling_size_MHz": 0.691, "highest_NQR_line_MHz": 0.386}, "B2": {"Vzz_1e21_V_per_m2": 1.33, "asymmetry": 0.44, "isotope": "11B", "quadrupole_coupling_size_MHz": 1.31, "highest_NQR_line_MHz": 0.674}, "B3": {"Vzz_1e21_V_per_m2": 0.8, "asymmetry": 0.72, "isotope": "11B", "quadrupole_coupling_size_MHz": 0.784, "highest_NQR_line_MHz": 0.425}, "B4": {"Vzz_1e21_V_per_m2": 0.48, "asymmetry": 0.86, "isotope": "11B", "quadrupole_coupling_size_MHz": 0.471, "highest_NQR_line_MHz": 0.263}}}, "structure": {"cell": {"a": 5.947, "b": 11.528, "c": 3.587}, "sites": [["Pu", "4g", 0.1287, 0.1507, 0], ["Al", "4g", 0.1376, 0.4099, 0], ["B", "4h", 0.0271, 0.693, 0.5], ["B", "4h", 0.114, 0.5467, 0.5], ["B", "4h", 0.1322, 0.969, 0.5], ["B", "4h", 0.2098, 0.8122, 0.5]], "relaxed_in": "r²SCAN", "starting_structure": "a calculated one from the Alexandria database"}, "ground_state": {"method": "r²SCAN", "program": "dft", "energy_above_hull_meV_per_atom": 19, "magnetic_order": "antiferromagnetic"}, "notes_on_the_results": {"notes": ["In 10²¹ V/m², Vzz comes out as +12.4 (asymmetry 0.84) at Pu. That isn't given as a value, since the f shell may be partly filled, and this calculation can't be relied on for which of its orbitals are filled.", "By Löwdin's projections, Al's p orbital along the axis of Vzz holds 0.44 electrons, and the two across it 0.55 each on average. These counts move charge from anions to cations, so they compare only between sites with like neighbours, and to about 0.03 electron. In our tests an imbalance of under 0.2 electron followed the gradient poorly.", "At B1, B2, B3 and B4, a coarser mesh of k-points may change the gradient by up to a quarter, or by 0.04 × 10²¹ V/m² where it is small.", "Where the asymmetry is near 1, Vzz's sign and axis say little.", "The remaining notes are on the crystal's structure and ground state.", "Spin–orbit coupling takes the ground state's density of states at the Fermi level from 0.11 to 0.31 per eV per atom."]}, "run_times": {"this_property": ["r²SCAN single point with electric field gradients, 2 runs (24 atoms, spin-polarised): 80 s (360 k-points) and 2.5 min (728 k-points) on 16 vCPUs (Intel Xeon).", "r²SCAN single point (24 atoms, 360 k-points, spin-polarised): 1.8 min on 16 vCPUs (Intel Xeon).", "Together these used 90 vCPU-minutes."]}}